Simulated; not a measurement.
{"material": "amorphous SiO₂/largely crystalline HfO₂ with an oxide layer of 75% Ta and 25% In", "family": "dipole layers between amorphous silica and largely crystalline hafnia", "design": {"dopant": "In", "codopant": "Ta", "share": 75}, "added_cations_1e14_per_cm2": {"In": 1.81, "Ta": 5.44}, "method": "Learned potentials made this structure. NEP89 quenched the two films, and PET-MAD relaxed them, and then, with every mass set to 25 u, melted the middle of the stack at 5000 K, held it at 3200 K for 4.5 ps, cooled it to 1400 K in 9 ps and then to 100 K, and relaxed it. r²SCAN at 500 eV (PAW, Γ point, dipole correction) then relaxed it for up to 12 steps, towards 0.12 eV/Å. Atoms tagged 0 stayed where the potentials put them, and those tagged 2 moved as one body. The undoped stacks' and crystalline oxides' values were calculated beforehand in the DFT code, with the same PAW files. A threshold shift is the vacuum step of a blank, which is the same stack with a layer of HfO₂, less this stack's.", "check_against_measurements": "This method missed its check: for six elements, differences between mean shifts were 0.32 V off, where 0.25 was allowed and predicting no change gives 0.44. That supports a large change's direction, and not its size. The other quantities are unchecked. No measured shift was compared for In.", "limits": "There is no silicon channel, gate metal or fixed charge, and the layer was put at the interface by hand. The potentials have no explicit long-range electrostatics. PET-MAD's energies favour large dipoles more than r²SCAN's do, so it probably exaggerates differences between layers. The slab's free faces can set its gap. The melt's height is fixed by an assumed volume for each oxide, which the added thickness mostly repeats.", "note": "This is one small glass. Its step scatters from glass to glass by 0.6 to 1.2 V, depending on the layer, so only the mean of many is a prediction. A state's shares are as the DFT code divides it among the atoms, and another division would give other shares.", "zero_of_the_shifts": "The blank only adds HfO₂ to HfO₂, which should shift nothing, yet its vacuum step lies 0.26 ± 0.05 V from that of the stack with no layer, for an unknown cause. So the zero of these shifts is unsure by about that much, and those from the blank were mostly more negative than the measured ones. This layer's mean shift is negative from the blank and positive from the stack with no layer, so the calculation doesn't show which way it moves a threshold.", "threshold_shift_of_all_cells_V": {"mean": -0.148, "standard_error": 0.063, "cells": 125, "mean_from_the_stack_with_no_layer": 0.108}, "r2SCAN": {"vacuum_step_hafnia_less_silica_eV": -1.197, "slab_gap_eV": 3.973, "highest_filled_state_shares": {"O": 0.96, "Si": 0.0, "Hf": 0.04, "Ta": 0.0, "In": 0.0}, "lowest_empty_state_shares": {"O": 0.47, "Si": 0.0, "Hf": 0.1, "Ta": 0.18, "In": 0.25}, "threshold_shift_V": -0.347, "largest_force_left_eV_per_angstrom": 0.06, "dopants": {"In": {"effective_coordination_number": 5.1, "oxygen_bond_angstrom": 2.141, "share_of_its_oxygens_on_Si": 0.0, "share_of_its_oxygens_on_Hf": 0.8}, "Ta": {"effective_coordination_number": 5.05, "oxygen_bond_angstrom": 1.939, "share_of_its_oxygens_on_Si": 0.19, "share_of_its_oxygens_on_Hf": 0.63}}, "Si_O_Si_bridges": 45, "oxygens_on_one_Si": 6, "O_O_bonds": 0}, "structure_from_the_learned_potentials": {"cell_angstrom": [10.5, 10.5, 30.0], "elements": "O Si Si Si O O O Si O O O O O O O Si O O Si Si O O Si O O Si O O Si O Si O Si O Si O O O Si O O O O O Si Si O O O Si O O O O Si O O Si O O O O O Si O Si O Si Si Si O O O O O Hf O Hf O O Hf Hf Hf Hf Hf O O O Hf O O O O Hf O Hf O O O O O O O O O O O O O Hf O Hf Hf O Hf Hf O O O O Hf Hf O O O Hf O O Hf O Hf Hf Hf O O O Hf O O O O Hf O O O Ta O O In O O O In O O Ta O O O O O O O Ta Ta Ta O O Ta O", "tags": "11101010011010101100010010001110100001111110111101101010100001010011101011112111111121212122222122121222122212212221111121112221112222112212212111111111111111111111111111", "positions_angstrom": [[1.817, 7.812, 13.582], [6.38, 9.724, 10.537], [0.778, 6.605, 13.751], [6.634, 8.382, 7.667], [5.314, 0.8, 13.157], [3.826, 2.789, 8.982], [7.562, 0.263, 10.979], [9.465, 2.589, 8.434], [0.504, 2.255, 7.971], [8.164, 8.247, 16.645], [0.268, 8.117, 10.994], [0.215, 10.23, 7.928], [6.258, 8.601, 11.679], [9.564, 5.928, 6.247], [4.953, 10.49, 10.616], [0.152, 10.073, 6.293], [0.648, 3.165, 11.764], [7.43, 4.592, 11.775], [8.408, 1.641, 5.998], [4.251, 2.934, 7.442], [5.741, 6.997, 7.668], [1.707, 7.655, 17.258], [5.97, 5.375, 7.589], [7.142, 5.053, 6.526], [5.446, 6.174, 11.163], [5.689, 0.572, 6.26], [8.088, 7.968, 7.123], [10.138, 7.206, 8.558], [0.104, 1.879, 10.995], [1.39, 5.311, 12.99], [6.215, 4.809, 10.682], [8.391, 1.663, 7.632], [3.806, 3.08, 10.576], [6.766, 9.087, 9.109], [2.854, 0.858, 6.305], [1.548, 0.157, 5.633], [4.211, 0.313, 5.59], [1.213, 1.046, 10.14], [10.216, 6.85, 10.083], [6.019, 4.497, 14.123], [5.291, 3.524, 10.98], [9.84, 6.932, 13.12], [2.791, 4.304, 10.905], [4.683, 4.481, 7.143], [9.417, 7.906, 11.947], [3.219, 8.6, 13.699], [4.518, 2.829, 17.291], [9.391, 2.347, 10.016], [3.076, 2.492, 6.38], [7.327, 5.089, 13.351], [0.504, 5.484, 10.44], [6.43, 4.784, 9.025], [8.703, 6.979, 10.773], [9.149, 4.119, 8.038], [5.735, 7.251, 12.364], [2.651, 0.53, 7.916], [3.236, 9.866, 12.671], [9.586, 7.378, 7.024], [9.504, 0.503, 5.599], [8.792, 3.213, 5.599], [6.974, 1.133, 5.409], [3.428, 1.817, 11.528], [6.045, 9.573, 6.754], [4.217, 0.483, 11.999], [5.433, 1.809, 7.296], [8.686, 4.574, 6.544], [10.023, 0.835, 12.041], [8.567, 0.219, 12.244], [1.338, 4.603, 11.534], [1.196, 0.878, 8.549], [8.036, 0.99, 13.553], [10.424, 8.464, 6.127], [10.168, 2.51, 19.07], [1.398, 2.496, 20.936], [8.471, 5.062, 20.744], [5.24, 6.35, 18.591], [10.168, 1.149, 22.776], [3.175, 3.791, 20.424], [4.804, 10.304, 20.226], [8.387, 2.603, 20.987], [4.992, 1.318, 18.716], [10.262, 3.872, 20.537], [10.1, 9.128, 20.398], [6.571, 9.109, 20.44], [6.668, 4.928, 24.164], [1.579, 5.048, 20.746], [4.919, 8.88, 24.529], [1.319, 10.239, 20.733], [4.919, 7.512, 23.058], [3.313, 3.822, 15.29], [3.164, 3.677, 22.579], [6.668, 6.395, 22.77], [10.171, 3.677, 22.582], [10.167, 4.926, 24.167], [3.166, 1.148, 22.773], [1.252, 1.137, 19.251], [4.915, 3.63, 24.529], [1.42, 8.876, 24.53], [6.696, 2.421, 18.956], [10.167, 6.396, 22.774], [4.65, 10.437, 17.272], [1.42, 3.629, 24.541], [1.417, 0.819, 24.591], [8.418, 0.823, 24.59], [5.036, 7.964, 17.127], [8.414, 6.074, 24.588], [6.675, 3.675, 22.581], [4.919, 0.821, 24.583], [4.819, 5.025, 20.133], [4.918, 2.262, 23.058], [6.675, 8.925, 22.575], [10.201, 7.886, 16.625], [1.417, 7.511, 23.056], [1.417, 6.073, 24.588], [8.418, 7.513, 23.056], [2.449, 3.259, 17.09], [9.06, 2.824, 16.318], [2.631, 4.774, 18.483], [8.749, 9.169, 12.62], [1.41, 7.718, 20.769], [10.168, 10.173, 24.162], [3.186, 9.024, 20.454], [6.816, 10.302, 18.661], [10.254, 5.348, 19.102], [3.17, 6.397, 22.774], [6.67, 10.176, 24.16], [10.17, 8.925, 22.574], [8.362, 10.152, 20.763], [6.637, 3.821, 20.445], [8.497, 7.626, 20.823], [1.417, 2.264, 23.065], [8.42, 2.266, 23.063], [3.167, 10.172, 24.16], [8.423, 3.631, 24.54], [2.551, 9.914, 18.609], [10.032, 10.48, 18.708], [3.167, 4.925, 24.165], [6.671, 1.147, 22.771], [4.938, 2.584, 20.894], [4.92, 6.073, 24.591], [8.421, 8.879, 24.532], [1.518, 6.43, 19.15], [3.167, 8.924, 22.573], [10.042, 7.754, 18.77], [10.496, 9.603, 15.856], [9.576, 4.562, 15.944], [8.643, 4.739, 14.237], [6.067, 2.268, 15.441], [9.884, 0.913, 16.502], [3.439, 7.5, 18.992], [6.021, 9.446, 15.14], [0.254, 6.42, 15.281], [8.395, 1.245, 19.358], [5.247, 5.379, 16.864], [4.968, 7.861, 20.97], [6.682, 9.239, 16.967], [7.705, 0.342, 16.289], [3.222, 9.06, 15.278], [0.846, 4.201, 16.319], [1.342, 1.575, 17.149], [8.913, 5.844, 17.142], [6.966, 6.688, 13.265], [6.982, 5.217, 18.876], [8.529, 6.308, 19.282], [5.092, 3.918, 15.709], [3.33, 8.861, 17.167], [3.051, 2.173, 19.074], [6.835, 7.706, 18.893], [6.537, 0.7, 14.643], [4.422, 7.581, 13.268]]}, "structure_after_r2SCAN": {"cell_angstrom": [10.5, 10.5, 30.0], "elements": "O Si Si Si O O O Si O O O O O O O Si O O Si Si O O Si O O Si O O Si O Si O Si O Si O O O Si O O O O O Si Si O O O Si O O O O Si O O Si O O O O O Si O Si O Si Si Si O O O O O Hf O Hf O O Hf Hf Hf Hf Hf O O O Hf O O O O Hf O Hf O O O O O O O O O O O O O Hf O Hf Hf O Hf Hf O O O O Hf Hf O O O Hf O O Hf O Hf Hf Hf O O O Hf O O O O Hf O O O Ta O O In O O O In O O Ta O O O O O O O Ta Ta Ta O O Ta O", "tags": "11101010011010101100010010001110100001111110111101101010100001010011101011112111111121212122222122121222122212212221111121112221112222112212212111111111111111111111111111", "positions_angstrom": [[1.769, 7.723, 13.554], [6.379, 9.653, 10.563], [0.761, 6.49, 13.729], [6.634, 8.382, 7.667], [5.311, 0.677, 13.198], [3.826, 2.789, 8.982], [7.559, 0.19, 11.007], [9.465, 2.589, 8.434], [0.504, 2.255, 7.971], [8.174, 7.975, 16.56], [0.291, 8.02, 11.009], [0.215, 10.23, 7.928], [6.302, 8.503, 11.682], [9.564, 5.928, 6.247], [4.94, 10.388, 10.66], [0.152, 10.073, 6.293], [0.628, 3.109, 11.768], [7.434, 4.529, 11.749], [8.408, 1.641, 5.998], [4.251, 2.934, 7.442], [5.741, 6.997, 7.668], [1.712, 7.412, 17.188], [5.97, 5.375, 7.589], [7.142, 5.053, 6.526], [5.434, 6.109, 11.146], [5.689, 0.572, 6.26], [8.088, 7.968, 7.123], [10.138, 7.206, 8.558], [0.086, 1.833, 10.989], [1.407, 5.233, 12.952], [6.216, 4.756, 10.67], [8.391, 1.663, 7.632], [3.82, 3.018, 10.583], [6.766, 9.087, 9.109], [2.854, 0.858, 6.305], [1.548, 0.157, 5.633], [4.211, 0.313, 5.59], [1.217, 1.027, 10.138], [10.225, 6.786, 10.066], [6.008, 4.326, 14.095], [5.306, 3.463, 10.972], [9.817, 6.822, 13.119], [2.79, 4.228, 10.895], [4.683, 4.481, 7.143], [9.435, 7.811, 11.945], [3.18, 8.498, 13.655], [4.527, 2.575, 17.252], [9.381, 2.318, 10.011], [3.076, 2.492, 6.38], [7.301, 4.968, 13.336], [0.51, 5.412, 10.397], [6.43, 4.784, 9.025], [8.714, 6.908, 10.76], [9.149, 4.119, 8.038], [5.729, 7.165, 12.357], [2.651, 0.53, 7.916], [3.188, 9.808, 12.684], [9.586, 7.378, 7.024], [9.504, 0.503, 5.599], [8.792, 3.213, 5.599], [6.974, 1.133, 5.409], [3.455, 1.756, 11.543], [6.045, 9.573, 6.754], [4.208, 0.406, 12.033], [5.433, 1.809, 7.296], [8.686, 4.574, 6.544], [10.026, 0.761, 12.015], [8.585, 0.126, 12.249], [1.335, 4.533, 11.5], [1.196, 0.878, 8.549], [8.066, 0.868, 13.577], [10.424, 8.464, 6.127], [10.167, 2.151, 18.967], [1.396, 2.129, 20.842], [8.472, 4.678, 20.663], [5.246, 6.076, 18.598], [10.179, 0.754, 22.681], [3.168, 3.45, 20.339], [4.81, 9.945, 20.164], [8.397, 2.216, 20.894], [4.988, 1.039, 18.666], [10.258, 3.506, 20.446], [10.114, 8.766, 20.328], [6.579, 8.771, 20.365], [6.679, 4.533, 24.07], [1.574, 4.698, 20.677], [4.931, 8.485, 24.434], [1.324, 9.886, 20.662], [4.931, 7.117, 22.964], [3.328, 3.512, 15.205], [3.175, 3.282, 22.484], [6.679, 6.0, 22.675], [10.183, 3.282, 22.487], [10.179, 4.531, 24.072], [3.177, 0.753, 22.678], [1.265, 0.784, 19.173], [4.926, 3.236, 24.434], [1.432, 8.481, 24.436], [6.714, 2.098, 18.866], [10.178, 6.001, 22.679], [4.651, 10.176, 17.211], [1.431, 3.235, 24.446], [1.428, 0.424, 24.496], [8.429, 0.428, 24.495], [5.066, 7.702, 17.101], [8.426, 5.679, 24.493], [6.686, 3.28, 22.486], [4.93, 0.426, 24.488], [4.811, 4.668, 20.072], [4.93, 1.867, 22.963], [6.687, 8.53, 22.481], [10.219, 7.687, 16.577], [1.429, 7.116, 22.961], [1.428, 5.678, 24.494], [8.43, 7.118, 22.962], [2.446, 2.96, 16.993], [9.078, 2.588, 16.169], [2.613, 4.441, 18.415], [8.783, 9.08, 12.62], [1.417, 7.357, 20.688], [10.179, 9.778, 24.067], [3.192, 8.683, 20.38], [6.807, 9.977, 18.604], [10.258, 4.989, 19.032], [3.181, 6.002, 22.679], [6.682, 9.782, 24.066], [10.181, 8.531, 22.48], [8.377, 9.785, 20.682], [6.641, 3.475, 20.358], [8.53, 7.247, 20.756], [1.428, 1.869, 22.97], [8.431, 1.871, 22.968], [3.178, 9.778, 24.066], [8.434, 3.236, 24.445], [2.572, 9.616, 18.559], [10.059, 10.11, 18.621], [3.178, 4.53, 24.07], [6.683, 0.752, 22.676], [4.941, 2.207, 20.781], [4.931, 5.678, 24.496], [8.433, 8.485, 24.437], [1.506, 6.082, 19.07], [3.178, 8.53, 22.479], [10.055, 7.402, 18.699], [10.489, 9.366, 15.749], [9.587, 4.33, 15.859], [8.637, 4.596, 14.176], [6.192, 2.117, 15.474], [9.901, 0.687, 16.403], [3.421, 7.181, 18.911], [6.055, 9.252, 15.082], [0.262, 6.216, 15.25], [8.403, 0.878, 19.257], [5.19, 5.144, 16.845], [4.995, 7.469, 20.848], [6.692, 8.963, 16.89], [7.737, 0.113, 16.287], [3.237, 8.872, 15.248], [0.858, 3.958, 16.266], [1.358, 1.267, 17.052], [8.872, 5.527, 17.102], [6.915, 6.565, 13.292], [6.955, 4.894, 18.83], [8.534, 5.951, 19.208], [5.089, 3.693, 15.679], [3.352, 8.578, 17.115], [3.039, 1.85, 18.982], [6.888, 7.379, 18.829], [6.575, 0.538, 14.656], [4.38, 7.502, 13.193]]}, "run_times": ["melt and quench of 2 cells with the learned potential PET-MAD, 64 runs (170 atoms): 2,376 to 5,275 s each on 4 vCPUs (AMD EPYC, Intel Xeon).", "r²SCAN relaxation, 128 runs (170 atoms): 103 to 959 s each on 16 vCPUs (AMD EPYC, Intel Xeon).", "HSE06 single point, 4 runs (170 atoms): 453 to 756 s each on 16 vCPUs (AMD EPYC, Intel Xeon)."]}